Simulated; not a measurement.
{"formula": "Y4C7", "space_group": "P2_1/c", "property": "point defect", "of": {"defect": "B on C's site", "site": ["C", "4e", 0.3033, 0.6515, 0.243]}, "method": {"name": "r²SCAN supercell at one k-point, searched from several starting structures in PBEsol, corrected for its size, and set against HSE06's band edges", "program": "VASP 6.6.1, with our DFT code for the band edges and the permittivity, and pydefect 0.10.1 for the correction", "known_error": "Twenty-four acceptors' levels were 0.26 eV from measured ones on average, and mostly too deep; formation energies were 0.5 eV off for Schottky and Frenkel pairs, nearly all in halides, and a like calculation of neutral oxygen vacancies was 0.8 eV off."}, "notes": ["The remaining notes are on the crystal's structure and ground state.", "In an intermetallic compound, boride, carbide or silicide of a transition metal, the gap in r²SCAN can be too wide as well as too narrow."], "caution": "Some of these results are doubtful; see the notes after them.", "values": {"host_band_gap_eV": 1.18, "stable_charges": [3, -1], "further_charges_may_be_stable": true, "transition_levels": [{"charges": "+3/-1", "above_valence_band_eV": 0.01, "below_conduction_band_eV": 1.17}], "formation_energy_with_fermi_level_at_valence_band_top_eV": {"+3": 1.24, "+2": 1.47, "+1": 1.92, "-1": 1.3}, "formation_energy_with_fermi_level_in_mid_gap_eV": 0.71, "growth_for_these_energies": {"favours_the_defect": "most", "chemical_potentials_from_elements_at_0_K_eV": {"B": -0.71, "C": -0.13}, "in_equilibrium_with": ["solid Y₄B₃C₄ (structure by analogy)"]}}, "structure": {"cell": {"a": 3.708, "b": 12.607, "c": 13.778, "beta": 98.74}, "sites": [["Y", "4e", 0.1247, 0.0392, 0.3817], ["Y", "4e", 0.1326, 0.1959, 0.7896], ["Y", "4e", 0.2642, 0.7373, 0.4924], ["Y", "4e", 0.3008, 0.015, 0.1077], ["C", "4e", 0.1674, 0.6405, 0.3243], ["C", "4e", 0.2084, 0.1169, 0.95], ["C", "4e", 0.2456, 0.1101, 0.5484], ["C", "4e", 0.3033, 0.6515, 0.243], ["C", "4e", 0.3749, 0.671, 0.1521], ["C", "4e", 0.4099, 0.5837, 0.7714], ["C", "4e", 0.4147, 0.1043, 0.6396]], "relaxed_in": "r²SCAN", "starting_structure": "a calculated one from the Materials Project"}, "ground_state": {"method": "r²SCAN", "program": "our DFT code", "energy_above_hull_meV_per_atom": 0, "magnetic_order": "none"}, "notes_on_the_results": {"notes": ["Charges from +3 to −1 were calculated, in a supercell of 132 atoms whose images lie 11.1 Å apart. There, at one mean-value k-point, away from Γ, VASP relaxed 18 defect structures with PBEsol, and then, with r²SCAN, the best at each charge that the defect held. A relaxation stops, often at its first step in the second functional, once it is predicted to gain under 4 meV more in the first or 8 meV in the second, and that gain is counted. One that runs out of steps may have up to 50 meV left. The size correction (after Kumagai and Oba) uses a static permittivity of 27 to 36 by axis. Of three sites it is on the one that is lowest at a charge of −1, by 0.75 and 1.28 eV in PBEsol. Its other charges were started only there, and on another site its levels may differ. Of the seven sites that C has, only three were calculated.", "Aligned by the mean electrostatic potential, HSE06's valence-band top lies 0.28 eV below r²SCAN's, and its conduction-band bottom 0.06 eV above r²SCAN's, whose gap is 0.85 eV with the supercell's settings. Unless it is said below, a deep level stays put while those edges move, so its depth changes by that edge's shift.", "The level (+3/−1) takes more than one electron at once (negative U), and there the charge +2 lies 0.21 eV higher, +1 lies 0.65 eV higher and 0 lies 0.01 eV higher by a hydrogen-like estimate.", "At a charge of −1, it has 2 C at 1.42 to 1.45 Å, where C had 2 C at 1.30 to 1.34 Å. At a charge of +3, it has 3 C at 1.51 to 1.54 Å, where C had 2 C at 1.30 to 1.34 Å, and lies 1.3 Å off the site, and one C atom has moved 0.8 Å towards the defect's site.", "That near the valence-band top, and at so high a charge, (+3/−1) may not lie in the gap at all, given the error of the correction for the cell's size.", "The level (+3/−1) lies inside r²SCAN's own valence band, and would leave the gap if it moved with that edge to HSE06's. Only the nearest neighbours are listed, so longer bonds may be left out."]}, "run_times": {"this_property": ["Our DFT code, r²SCAN single point (44 atoms, 16 k-points): 45 s on 4 vCPUs (Intel Xeon Platinum 8259CL).", "Our DFT code, HSE06 single point with band energies (44 atoms, 28 k-points, bands at 6 k-points): 8.2 min on 32 vCPUs (AMD EPYC).", "Our DFT code, r²SCAN single point with band energies (44 atoms, 32 k-points, bands at 4 k-points): 17 s on 16 vCPUs (AMD EPYC).", "Our DFT code, r²SCAN DFPT Γ-point phonons, permittivity and Born charges with their ground state (44 atoms, 40 k-points, further k-points of its own for the field's response): 7.5 min on 16 vCPUs (AMD EPYC).", "pydefect, finite-size charge corrections, 20 runs: 2 to 4 s each on 4 vCPUs, summing to 54 s.", "Its runs, timed or not, include those on the perfect crystal, and any on an element, but not those behind its hull of competing phases."]}}